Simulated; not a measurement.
{"formula": "ZnMn3O6", "space_group": "P2_1/c", "property": "Bader charges", "method": {"name": "r²SCAN+U (U = 1.7 eV on Mn), with Bader's analysis of the density", "program": "our DFT code", "known_error": "In our tests on over 100 crystals, our DFT code's and VASP's mean charges of an element differed by 0.01 e in the median, and by about 0.3 e at most, in perchlorates, where our DFT code's match a calculation with all the electrons."}, "notes": ["Sites are numbered by element in the order of the structure's list, and are given only where an element's atoms differ by 0.05 e or more.", "A Bader charge is not an oxidation state: in a salt it's usually smaller, and in an alloy it also counts how the atoms share the space.", "Our own script averages the atoms' charges, and gives any maximum of the density on a bond between two like atoms of a non-metal or metalloid to those atoms.", "The remaining notes are on the crystal's structure and ground state.", "In our tests on oxides, the gap in r²SCAN with a U missed measured ones by 0.5 eV on average, and was about as often too wide as too narrow.", "r²SCAN+U can choose the wrong magnetic order, or give one to a crystal that really has none."], "caution": "The crystal's structure or ground state is in some doubt; see the notes after the results.", "structure": {"cell": {"a": 4.879, "b": 5.068, "c": 9.366, "beta": 119.34}, "sites": [["Zn", "2a", 0, 0, 0], ["Mn", "2d", 0.5, 0, 0.5], ["Mn", "4e", 0.2154, 0.047, 0.7044], ["O", "4e", 0.1429, 0.1399, 0.3023], ["O", "4e", 0.2256, 0.6868, 0.0449], ["O", "4e", 0.4339, 0.2703, 0.6237]], "relaxed_in": "r²SCAN+U (U = 1.7 eV on Mn)", "starting_structure": "a calculated one from the Alexandria database"}, "values": {"mean_charges_e": {"Zn": 1.38, "Mn": 1.9, "O": -1.18}, "charges_of_unlike_sites_e": {"Mn1": 2.01, "Mn2": 1.84}, "mean_basin_volumes_Å3": {"Zn": 9.6, "Mn": 7.7, "O": 11.4}}, "ground_state": {"method": "r²SCAN+U", "program": "our DFT code", "energy_above_hull_meV_per_atom": 90, "magnetic_order": "antiferromagnetic"}, "notes_on_the_results": {"notes": ["The remaining notes are on the crystal's structure and ground state.", "The crystal's relaxation moved far from the starting structure."]}, "run_times": {"this_property": ["Our DFT code, r²SCAN+U single point with Bader charges (40 atoms, 112 k-points, spin-polarised): 64 s on 16 vCPUs (AMD EPYC)."]}}